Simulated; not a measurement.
{"formula": "MnCo3P4", "space_group": "Pm", "property": "electric field gradients and quadrupole couplings", "method": {"name": "r²SCAN", "program": "dft", "known_error": "In our tests on 74 crystals, none a known magnet or with a U, 83 quadrupole couplings lay typically 10% from the measured ones, but small ones can be far off, and in four salts with nearly degenerate d orbitals Fe's Mössbauer splittings were mostly 1.6 to 3 times too large."}, "notes": ["The gradients are for atoms at rest. Vzz is the tensor's principal value of largest size. A coupling is the size of eQVzz/h, for the isotope's tabulated quadrupole moment Q (Stone, IAEA, INDC(NDS)-0833, 2021). A site's number counts its element's sites in the structure's order.", "At Mn, P1, P2, P3 and P4, a coarser mesh of k-points may change the gradient by up to a quarter, or by 0.04 × 10²¹ V/m² where it is small.", "The gradients are those of the magnetic state, whose order, uneven filling of the orbitals or slight distortion can give a site a gradient or an asymmetry that the structure's symmetry forbids. Where it makes a site's atoms differ, the largest is given. An NQR line leaves out the hyperfine field of that order, which would split it.", "The remaining notes are on the crystal's structure and ground state.", "r²SCAN puts the magnetic metals Cr, Fe and Co too low in energy beside many of their compounds, so one that has been made can seem unstable, most of all where that element is among its competing phases.", "r²SCAN can give a metal moments that are too large, or that the real one lacks, and can choose the wrong order."], "caution": "Some of these results are doubtful; see the notes after them.", "values": {"sites": {"Mn": {"Vzz_1e21_V_per_m2": -3.08, "asymmetry": 0.68, "isotope": "55Mn", "quadrupole_coupling_size_MHz": 24.6, "highest_NQR_line_MHz": 6.86}, "Co1": {"Vzz_1e21_V_per_m2": -1.7, "asymmetry": 0.76, "Vzz_axis": "along a", "isotope": "59Co", "quadrupole_coupling_size_MHz": 17.3, "highest_NQR_line_MHz": 3.47}, "Co2": {"Vzz_1e21_V_per_m2": 1.14, "asymmetry": 0.12, "Vzz_axis": "at 85° to its shortest bond (to P)", "isotope": "59Co", "quadrupole_coupling_size_MHz": 11.5, "highest_NQR_line_MHz": 2.47}, "Co3": {"Vzz_1e21_V_per_m2": 1.96, "asymmetry": 0.04, "Vzz_axis": "along a", "isotope": "59Co", "quadrupole_coupling_size_MHz": 19.9, "highest_NQR_line_MHz": 4.27}, "P1": {"Vzz_1e21_V_per_m2": -4.24, "asymmetry": 0.59}, "P2": {"Vzz_1e21_V_per_m2": -6.2, "asymmetry": 0.81}, "P3": {"Vzz_1e21_V_per_m2": 3.68, "asymmetry": 0.46}, "P4": {"Vzz_1e21_V_per_m2": 5.73, "asymmetry": 0.85}}}, "structure": {"cell": {"a": 5.026, "b": 3.226, "c": 5.595, "beta": 90.16}, "sites": [["Mn", "1a", 0, 0, 0], ["Co", "1a", 0.4985, 0, 0.1057], ["Co", "1b", 0.5009, 0.5, 0.5093], ["Co", "1b", 1.0017, 0.5, 0.6008], ["P", "1a", 0.1853, 0, 0.3807], ["P", "1a", 0.6929, 0, 0.725], ["P", "1b", 0.3055, 0.5, 0.8849], ["P", "1b", 0.8064, 0.5, 0.2275]], "relaxed_in": "r²SCAN", "starting_structure": "a calculated one from the Open Quantum Materials Database"}, "ground_state": {"method": "r²SCAN", "program": "dft", "energy_above_hull_meV_per_atom": 32, "magnetic_order": "ferromagnetic", "kind_of_order_is_decided_in_this_method": false}, "notes_on_the_results": {"notes": ["By Löwdin's projections, Co1's d orbitals hold 8.00 electrons, and dxy + dx²−y² − (dxz + dyz)/2 − dz² is +0.05, with z along the axis of Vzz; Co2's d orbitals hold 8.00 electrons, and dxy + dx²−y² − (dxz + dyz)/2 − dz² is +0.07, with z along the axis of Vzz; Co3's d orbitals hold 8.00 electrons, and dxy + dx²−y² − (dxz + dyz)/2 − dz² is +0.08, with z along the axis of Vzz. These counts move charge from anions to cations, so they compare only between sites with like neighbours, and to about 0.03 electron. A positive imbalance makes Vzz more positive, but uneven p orbitals, which aren't counted, often outweigh it.", "Where the asymmetry is near 1, Vzz's sign and axis say little.", "The remaining notes are on the crystal's structure and ground state.", "The magnetic order is undecided, since the lowest states are too close to rank with confidence."]}, "run_times": {"this_property": ["r²SCAN single point with electric field gradients, 2 runs (8 atoms, spin-polarised): 3.1 min (2,016 k-points) and 5.2 min (4,160 k-points) on 16 vCPUs (AMD EPYC).", "r²SCAN single point (8 atoms, 1,000 k-points, spin-polarised): 96 s on 16 vCPUs (AMD EPYC).", "Together these used 2.7 vCPU-hours."]}}